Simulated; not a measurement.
{"formula": "LaScNi2Si2", "space_group": "P-3m1", "property": "optical response and colour of a metal", "method": {"name": "r²SCAN", "program": "dft", "known_error": "In our tests on 21 metals, its reflectance near 633 nm missed the measured one by 4 percentage points in the median, but by 19 to 28 in copper, TiN and AuAl₂, and in an earlier test by 38 in VN."}, "notes": ["The spectrum is that of independent particles, without local fields or spin–orbit coupling. The free electrons' damping isn't calculated, but taken as 0.1 eV. The transitions between bands are smeared by 0.1 eV, and their lifetimes, which would smooth peaks and dips, are left out.", "A reflectance is a flat surface's at normal incidence, and the colour is that of its mirror reflection in daylight. They and ε are means over polarisations. The film is free-standing and has that mean ε, and the sunlight is AM1.5G. The sphere is far smaller than the wavelength, and a value for a range is a mean over photon energy.", "r²SCAN misplaces the f levels of La, so the transitions from or to them are unreliable.", "The lowest plasmon is taken as the first energy at which ε₁ rises through zero with an ε₂ under 2, or under 5 if that zero is sharp. The strongest peak of energy loss can lie far higher. Over 8 eV ε₁ often grazes zero, so the plasmon can be many eV wide, and another zero could have counted. Its energy hasn't been tested against measurement."], "values": {"unscreened_plasma_energy_of_free_electrons_eV": 3.82, "least_unscreened_plasma_energy_over_polarisations_eV": 3.43, "polarisation_of_plasmon_and_onset": "across c", "lowest_plasmon_eV": 14.88, "interband_onset_eV": null, "reflectance_percent": {"450 nm": 44, "550 nm": 42, "633 nm": 44, "650 nm": 46}, "permittivity_at_633_nm": {"ε1": 2.7, "ε2": 14}, "interband_ε2": {"0.5 eV": 26, "0.75 eV": 23, "1 eV": 21, "1.25 eV": 13, "1.5 eV": 15, "2 eV": 13, "3 eV": 13, "5 eV": 8.4}, "colour_CIELAB": {"L*": 71, "a*": 2, "b*": -1, "C*": 3}, "sunlight_absorbed_by_an_opaque_piece_percent": 52, "daylight_through_a_10_nm_film_percent": 33, "width_of_hyperbolic_range_eV": 0.0, "absorption_of_a_small_sphere_in_water_um2_per_um3": {"400 to 700 nm": 15, "700 to 1350 nm": 7.3}, "mean_interband_ε2_from_800_to_2500_nm": 19}, "structure": {"cell": {"a": 4.14, "c": 7.088}, "sites": [["La", "1a", 0, 0, 0], ["Sc", "1b", 0, 0, 0.5], ["Ni", "2d", "1/3", "2/3", 0.3271], ["Si", "2d", "1/3", "2/3", 0.7001]], "relaxed_in": "r²SCAN", "starting_structure": "a calculated one from the Alexandria database"}, "ground_state": {"method": "r²SCAN", "program": "dft", "energy_above_hull_meV_per_atom": 0, "magnetic_order": "none"}, "notes_on_the_results": {"notes": ["The free electrons' plasma energy is 3.82 eV (4.0 across c and 3.4 along c). The plasmon is given for light polarised across c, where the crystal conducts best. That polarisation's ε₁ first rises through zero at 1.24 eV, but with an ε₂ of 13 that is too damped to count as a plasmon. The lowest zero that is sharp, or has little loss, is the plasmon at 14.88 eV.", "Up to 8 eV, the mean ε₂ of the transitions between bands has local peaks of 27 at 0.6 eV and 17 at 1.7 eV. For light polarised across c, the ε₂ of the transitions between bands is already over 1 at 0.3 eV, the lowest energy that is looked at, so no onset is given. A clear window, in which it stays under 1 just above the plasmon, is looked for only where the plasmon lies under 5 eV.", "At 633 nm, by axis, ε is 3.3 + 12i across c and 1.4 + 19i along c. Depending on the polarisation, it reflects 41% across c and 52% along c, a contrast of 11 points.", "Between 0.5 and 5 eV, a small sphere of it in water absorbs with its most prominent peak at 1.24 eV, where its cross-section for each volume is 8.9 μm² per μm³ and ε is 0.03 + 13i for the polarisation that absorbs most. By 5 eV that cross-section has risen further, to 45. The sphere's plasmon needs ε₁ near −3.5 and a small ε₂.", "From 4.55 eV to 5.66 eV, ε₁ is negative for one polarisation and positive for another, and that is the widest of several such stretches. But to count as hyperbolic it has to be larger in size than ε₂ in both, and no such range is 0.05 eV wide. Within that stretch it comes nearest at 4.80 eV, where ε is 2.1 + 7.9i across c and −2.2 + 10i along c."]}, "run_times": {"this_property": ["r²SCAN single point with independent-particle optics (6 atoms, 648 k-points, 59 empty bands): 30 min on 4 vCPUs (AMD EPYC)."]}}